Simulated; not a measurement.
{"formula": "LuAg(SO4)2", "space_group": "P2_1/m", "property": "electric field gradients and quadrupole couplings", "method": {"name": "r²SCAN", "program": "dft", "known_error": "In our tests on 74 crystals, 83 quadrupole couplings of various elements lay typically 10% from the measured ones, and within 25% four times in five, though small ones can be far off."}, "notes": ["The gradients are for atoms at rest. Vzz is the tensor's principal value of largest size. A coupling is the size of eQVzz/h, for the isotope's tabulated quadrupole moment Q (Stone, IAEA, INDC(NDS)-0833, 2021). A site's number counts its element's sites in the structure's order.", "Spin–orbit coupling is left out, which can move the gradients at and beside Lu. In our tests it moved some heavy elements' by next to nothing, and Bi's in Bi₂Se₃ by over half.", "The remaining notes are on the crystal's structure and ground state.", "r²SCAN puts Cu's and Ag's filled d levels too high, so such a compound's gap is typically 0.8 to 1.5 eV too narrow, and can close."], "values": {"sites": {"Ag": {"Vzz_1e21_V_per_m2": 8.51, "asymmetry": 0.8}, "Lu": {"Vzz_1e21_V_per_m2": 13.5, "asymmetry": 0.49, "isotope": "175Lu", "quadrupole_coupling_size_MHz": 1138, "highest_NQR_line_MHz": 238}, "S1": {"Vzz_1e21_V_per_m2": 1.49, "asymmetry": 0.01, "isotope": "33S", "quadrupole_coupling_size_MHz": 2.5, "highest_NQR_line_MHz": 1.25}, "S2": {"Vzz_1e21_V_per_m2": -2.25, "asymmetry": 0.16, "isotope": "33S", "quadrupole_coupling_size_MHz": 3.78, "highest_NQR_line_MHz": 1.9}, "O1": {"Vzz_1e21_V_per_m2": 13.5, "asymmetry": 0.16, "Vzz_axis": "towards a neighbouring S", "isotope": "17O", "quadrupole_coupling_size_MHz": 8.35, "highest_NQR_line_MHz": 2.49}, "O2": {"Vzz_1e21_V_per_m2": 13.5, "asymmetry": 0.1, "Vzz_axis": "towards a neighbouring S", "isotope": "17O", "quadrupole_coupling_size_MHz": 8.35, "highest_NQR_line_MHz": 2.5}, "O3": {"Vzz_1e21_V_per_m2": 12.6, "asymmetry": 0.14, "Vzz_axis": "along c (towards a neighbouring S)", "isotope": "17O", "quadrupole_coupling_size_MHz": 7.81, "highest_NQR_line_MHz": 2.33}, "O4": {"Vzz_1e21_V_per_m2": 13.7, "asymmetry": 0.22, "Vzz_axis": "towards a neighbouring S", "isotope": "17O", "quadrupole_coupling_size_MHz": 8.51, "highest_NQR_line_MHz": 2.53}, "O5": {"Vzz_1e21_V_per_m2": 13.4, "asymmetry": 0.35, "Vzz_axis": "towards a neighbouring S", "isotope": "17O", "quadrupole_coupling_size_MHz": 8.29, "highest_NQR_line_MHz": 2.43}, "O6": {"Vzz_1e21_V_per_m2": 14.0, "asymmetry": 0.04, "Vzz_axis": "towards a neighbouring S", "isotope": "17O", "quadrupole_coupling_size_MHz": 8.69, "highest_NQR_line_MHz": 2.61}}}, "structure": {"cell": {"a": 4.694, "b": 6.719, "c": 10.051, "beta": 96.07}, "sites": [["Ag", "2e", 0.1215, 0.25, 0.376], ["Lu", "2e", 0.1426, 0.25, 0.8341], ["S", "2e", 0.6334, 0.25, 0.0719], ["S", "2e", 0.6635, 0.25, 0.6167], ["O", "2e", 0.3167, 0.25, 0.0544], ["O", "2e", 0.3634, 0.25, 0.6491], ["O", "2e", 0.6664, 0.25, 0.472], ["O", "2e", 0.7246, 0.25, 0.9336], ["O", "4f", 0.1793, 0.5769, 0.3169], ["O", "4f", 0.2572, 0.5725, 0.8543]], "relaxed_in": "r²SCAN", "starting_structure": "a guess, made by putting other elements into another crystal's structure, and relaxing or resizing it with learned potentials"}, "ground_state": {"method": "r²SCAN", "program": "dft", "energy_above_hull_meV_per_atom": 0, "magnetic_order": "none"}, "notes_on_the_results": {"notes": ["By Löwdin's projections, O1's p orbital along the axis of Vzz holds 1.44 electrons, and the two across it 1.77 each on average; O4's p orbital along the axis of Vzz holds 1.44 electrons, and the two across it 1.78 each on average; O6's p orbital along the axis of Vzz holds 1.45 electrons, and the two across it 1.78 each on average. These counts move charge from anions to cations, so they compare only between sites with like neighbours, and to about 0.03 electron. In our tests such counts followed large changes of a gradient, but not always those of about 10%."]}, "run_times": {"this_property": ["r²SCAN single point with electric field gradients (24 atoms, 126 k-points): 17 s on 16 vCPUs (Intel Xeon).", "r²SCAN single point (24 atoms, 126 k-points): 18 s on 16 vCPUs (AMD EPYC).", "Together these used 9.3 vCPU-minutes."]}}